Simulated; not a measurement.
{"property": "capture of carriers at a defect's level", "host": "α-Al₂O₃", "formula": "Al2O3", "space_group": "R-3c", "defect": "C on a site of Al next to N on a site of O", "symbol": "C_Al–N_O", "level": "(+2/+1)", "series": ["Capture at the levels of C_Al–N_O in α-Al₂O₃", "Capture at the (+2/+1) level of C_Al in α-Al₂O₃, alone and with a neighbouring defect", "Capture at the (+2/+1) level of N_O in α-Al₂O₃, alone and with a neighbouring defect"], "method": "Every value is calculated by DFT, and not measured, in our plane-wave PAW DFT code. Each is under its method's name: the screened hybrid HSE06; DD-r²SCAN, which is r²SCAN with a share of 1/ε∞ = 0.322 of unscreened exact exchange; the middle-range hybrid HISS; or plain r²SCAN, whose gap is too narrow. The cell has 190 sites, on r²SCAN's lattice, with one mean-value k-point and smooth cutoffs centred on 510 eV (HSE06 and HISS) and 540 eV (DD-r²SCAN and r²SCAN). Each charge's start came from a search of many sites, shapes and spins in r²SCAN and HSE06, on an earlier build. HSE06 relaxed those starts. To find two states that a downhill path joins, one charge's structure is then given the other charge and relaxed. Each method relaxed both states at those spins, and followed each along the line through the minima, with closed shells kept unpolarised. Lower electronic states were searched for at both minima's structures, and not at the other points. The points take a looser SCF tolerance than the default, which moved a test's energy by under 0.2 meV. Where the carrier leaves its orbital on the defect, the difference of the two curves is extended as a straight line. Levels have Kumagai and Oba's correction (Phys. Rev. B 89, 195205), and count from that method's own band edges. The ions beyond the cell are added, as a second vibration that a point charge displaces, to the relaxation energies, Huang–Rhys factors, light, barriers and cross-sections. Cross-sections follow Alkauskas, Yan and Van de Walle (Phys. Rev. B 90, 075202), on each method's anharmonic curves. All take HSE06's electron–phonon coupling with the bands within 26 meV of the edge, uncorrected for the cell's charge, and a point charge's Sommerfeld factor at HSE06's harmonic mean mass. That analysis is by our own code. There is no spin–orbit coupling, dispersion term, vibrational entropy or narrowing of the gap by vibrations.", "lab_check": {"result": "This kind missed most of the marks that were set before it was compared with measurements. Only its levels passed. The figures are HSE06's, mostly for Si, Ge and GaN, and no gate oxide or silicon nitride was checked.", "levels": "Passed in HSE06 and DD-r²SCAN, and missed in the other two. 55 of 57 were found, and missed by 0.13 eV on average (10% of the gap), and by up to 0.67. DD-r²SCAN's missed by 0.13, HISS's by 0.18 and r²SCAN's by 0.28. Differences within a host missed by 0.14 eV, which is 90% of their mean size, though those over 0.2 eV had the right sign in 93% of pairs. The only three in oxides (Ga₂O₃ and ZnO) were all about 0.4 eV too shallow (34 to 71% of their depth). HSE06's gaps of GaN and AlN are 8% too narrow, and the other hybrids' 5 to 16% too wide. Oxides' gaps may be further off.", "relaxation_energies": "Missed. 20 were too large by 0.17 eV on average (53% of the measured mean), as an offset and not a factor, and the other hybrids' were larger still. In GaN about 0.07 eV of that comes from how the measured ones are defined. Changes within a host were good to 28%, and those over 0.1 eV had the right sign in 96% of pairs. Ten phonon energies were 37% too low, largely as they leave out the ions beyond the cell.", "light": "Missed. All 16 energies were too low, by 0.45 eV on average (17%; DD-r²SCAN's missed by 12% and HISS's by 11%) and by up to 1.3 in ZnO, though changes over 0.2 eV within a host all had the right sign. Ten widths in GaN were within 11% on average, but their order was unreliable.", "cross_sections": "Missed badly. 30 of 44 got a value. The 16 that release under three times their relaxation energy were off by a median factor of 10, and by up to 10⁵. The other 14 were off by a median factor of about 6,000, and by up to 10¹⁰ or more, nearly all too low, as were all 7 at attractive centres.", "barriers": "Missed. The cross-sections' own had a value for only 11, which missed by 0.02 eV on average, or as much as their size. Of the 16 classical barriers on the curves, 8 were under 0.1 eV, and the rest were 0.12 to 2.3 eV. So a high barrier or a small cross-section here doesn't show that the real capture is slow."}, "known_error": "A random sample, of 69 levels of 25 defects, was repeated in HSE06 in a cell about twice as large, at one k-point. In gaps over 2 eV the levels moved by 0.3% of the gap on average, the relaxation energies by 1.5% of their mean and the barriers by 5% of theirs. In narrower gaps those were 1.3%, 7% and 27%, the last mostly in a few cases. Cross-sections typically moved under twofold, but at worst by over 10⁵ (in Ge). By the later, fuller set of those repeats, about one in nine distances between the minima, and one in seven Huang–Rhys factors, moved by 10% or more. Searching 26 crossings in all coordinates changed their barriers by about 20% of their mean, and lowered 5 by over 0.1 eV. In a small cell, VASP's HSE06 repeated 172 sums of the two relaxation energies to 0.3% of their mean in the wider gaps, and to 0.5% in the narrower. In one more it ended in another electronic state, and was 55% higher. A barrier that rests on an extended curve is rough. Searching 61 defects again, with three times the random moves, found a lower state at 7 of their 183 stable charges (4%).", "definitions": "Q is the mass-weighted distance along the straight line from the higher charge's minimum (x = 0) to the lower's (x = 1). A charge's relaxation energy is its energy at the other's structure above its own minimum. Its phonon energy is from the cell's curvature along Q about that minimum, and its Huang–Rhys factor counts the phonons in its relaxation. A barrier on the curves is the least classical energy at which the two states meet, with the carrier at its band's edge. Tunnelling or a crossing off the line can make a real activation energy far lower, and a repulsive centre's field adds to it. Marcus's is (released − λ)²/4λ, for the mean relaxation energy λ, where the two are within twofold. A capture is inverted if it releases more than the final charge's relaxation energy. Light's energies are vertical ones, between the level and that band's edge. They're given where they lie in the gap and both charges keep the carrier on the defect, and don't show that it glows. A width is at half height, for a Gaussian. It takes one vibration along the line for all those in the cell, and so is narrower than they would give wherever soft and stiff ones both take part. A cross-section is for direct capture by many phonons alone, into one final structure, and is the coefficient over √(3kT/m), with the density-of-states mass. It leaves out capture through excited or hydrogen-like states, other vibrations, Auger capture and light, so a real one can be far larger. The carrier is taken to be in its band, though many oxides trap holes by themselves. A host's atom between the sites, with an empty site beside it, has sometimes just swung aside by about 1 Å, with its bonds whole. A small v is a vacancy.", "notes_with_values_in_HSE06_unless_they_name_another_method": ["Some of these results are doubtful; see the notes after them."], "band_gap_eV": {"HSE06": 8.11, "DD-r²SCAN": 10.15, "HISS": 9.45, "r²SCAN": 7.15}, "level_above_valence_band_eV": {"HSE06": 1.67, "DD-r²SCAN": 2.47, "HISS": 2.24, "r²SCAN": 0.51}, "distance_between_the_minima_u½Å": {"HSE06": 3.6, "DD-r²SCAN": 4.05, "HISS": 4.06, "r²SCAN": 3.53}, "longest_move_of_an_atom_Å": {"HSE06": 0.61, "DD-r²SCAN": 0.66, "HISS": 0.67, "r²SCAN": 0.61}, "part_of_each_relaxation_energy_from_ions_beyond_the_cell_eV": 0.39, "states": [{"charge": 2, "net_spin_μB": 0, "structure_in_HSE06": "One C lies 0.66 Å from a 6-fold site of Al, with 2 O at 1.27 to 1.30 Å and 1 N at 1.38 Å. One N lies 0.94 Å from a 4-fold site of O, with 1 C at 1.38 Å, 1 O at 1.48 Å and 1 Al at 2.16 Å. Those two atoms are 1.38 Å apart.", "relaxation_is_a_rough_one_from_an_extended_curve_in": "r²SCAN", "relaxation_energy_eV": {"HSE06": 2.58, "DD-r²SCAN": 3.21, "HISS": 3.4, "r²SCAN": 1.54}, "phonon_energy_meV": {"HSE06": 89, "DD-r²SCAN": 92, "HISS": 97, "r²SCAN": 80}, "Huang_Rhys_factor": {"HSE06": 28.0, "DD-r²SCAN": 34.0, "HISS": 35.0, "r²SCAN": 18.0}}, {"charge": 1, "net_spin_μB": 1, "structure_in_HSE06": "One C lies 0.80 Å from a 6-fold site of Al, with 2 O at 1.30 Å and 1 N at 1.34 Å. One N lies 0.41 Å from a 4-fold site of O, with 1 C at 1.34 Å, 3 Al at 2.06 to 2.43 Å and 5 O at 2.29 to 2.65 Å. Those two atoms are 1.34 Å apart.", "relaxation_energy_eV": {"HSE06": 3.84, "DD-r²SCAN": 4.16, "HISS": 4.06, "r²SCAN": 3.88}, "phonon_energy_meV": {"HSE06": 42, "DD-r²SCAN": 43, "HISS": 43, "r²SCAN": 41}, "Huang_Rhys_factor": {"HSE06": 86.0, "DD-r²SCAN": 92.0, "HISS": 89.0, "r²SCAN": 88.0}}], "electron_capture": {"reaction": "C_Al–N_O(+2) + e⁻ → C_Al–N_O(+1)", "centre": "attractive", "energy_released_eV": {"HSE06": 6.45, "DD-r²SCAN": 7.68, "HISS": 7.2, "r²SCAN": 6.64}, "barrier_on_the_curves_eV": {"HSE06": "over 2.5", "DD-r²SCAN": "over 2.5", "HISS": "over 2.5", "r²SCAN": "not found, as too few points count"}, "Marcus's_barrier_eV": {"HSE06": 0.82, "DD-r²SCAN": 1.08, "HISS": 0.81}, "emitted_light_eV": {"HSE06": 2.61, "DD-r²SCAN": 3.52, "HISS": 3.14, "r²SCAN": 2.77}, "its_width_at_0_K_eV": {"HSE06": 0.72, "DD-r²SCAN": 0.68, "HISS": 0.64, "r²SCAN": 0.83}, "doubts_on_the_cross_section": "An attractive centre often captures much faster through its hydrogen-like states.", "direct_multiphonon_cross_section_at_300_K_cm²": {"HSE06": 2e-23, "DD-r²SCAN": "under 1e-24", "HISS": "under 1e-24"}, "in_HSE06": {"coupling_eV_per_u½Å": 0.42, "coupling_taken_at": "C_Al–N_O(+2)", "Sommerfeld_factor_at_300_K": 20.0, "coefficient_at_300_K_cm³_per_s": 3.7e-16, "cross_section_cm²": {"150 K": 2.7e-23, "450 K": 3.5e-23}, "its_activation_energy_near_300_K_eV": 0.01}}, "hole_capture": {"reaction": "C_Al–N_O(+1) + h⁺ → C_Al–N_O(+2)", "centre": "repulsive", "energy_released_eV": {"HSE06": 1.67, "DD-r²SCAN": 2.47, "HISS": 2.24, "r²SCAN": 0.51}, "Marcus's_barrier_eV": {"HSE06": 0.19, "DD-r²SCAN": 0.1, "HISS": 0.15}, "absorbed_light_that_frees_the_carrier_eV": {"HSE06": 5.51, "DD-r²SCAN": 6.63, "HISS": 6.31, "r²SCAN": 4.38}, "direct_multiphonon_cross_section_at_300_K_cm²": {"HSE06": 1.9e-20, "DD-r²SCAN": 1.1e-18, "HISS": 5.3e-21, "r²SCAN": "under 1e-24"}, "its_range_among_the_hybrids_in_decades": 2.3, "in_HSE06": {"coupling_eV_per_u½Å": 0.037, "coupling_taken_at": "C_Al–N_O(+2)", "Sommerfeld_factor_at_300_K": 0.0013, "coefficient_at_300_K_cm³_per_s": 1.5e-13, "cross_section_cm²": {"150 K": 1e-22, "450 K": 3.1e-19}, "its_activation_energy_near_300_K_eV": 0.19}}, "agreement_between_methods": {"the_level_lies": {"in the gap's lower half": "HSE06, DD-r²SCAN, HISS and r²SCAN"}, "the_lower_barrier_on_the_curves_is": {"the hole's": "HSE06, DD-r²SCAN and HISS"}, "the_electron's_capture_is": {"inverted": "HSE06, DD-r²SCAN, HISS and r²SCAN"}, "the_hole's_capture_is": {"not inverted": "HSE06, DD-r²SCAN, HISS and r²SCAN"}, "range_of_λ_among_the_hybrids_as_percent_of_its_mean": 15}, "atoms_in_HSE06": {"orbital_that_takes_the_carrier": "By Löwdin's projections at x = 0.5 and one k-point, which can make like atoms differ, it has 43% on N1 (mostly p) and 33% on O3 (mostly p), and 1% on the half of the atoms that is furthest from the defect.", "bonds_and_near_distances_that_change_most_Å_from_+2_to_+1": ["O3–N1 1.477 → 2.496", "O3–Al5 2.343 → 1.929", "Al2–N1 2.306 → 2.055", "O3–Al3 1.941 → 1.794", "Al4–O3 1.940 → 1.805", "Al5–O5 1.831 → 1.936"], "columns": "atom | place at x = 0, in Å from the defect's middle | move to x = 1, in Å | moments at x = 0 and 1, in μB | Bader charges likewise", "nearest_atoms": ["C1 | 0.39 -0.52 0.23 | 0.05 0.14 0.17 | 0.00 0.04 | 2.06 2.07", "N1 | -0.39 0.52 -0.23 | 0.17 0.26 0.53 | 0.00 0.55 | -0.85 -1.26", "O1 | 1.62 -0.38 0.53 | 0.12 0.00 -0.03 | 0.00 0.04 | -1.40 -1.41", "O2 | -0.24 -1.64 0.40 | 0.03 0.14 0.06 | 0.00 0.01 | -1.43 -1.42", "O3 | -1.07 -0.10 -1.38 | -0.02 -0.20 -0.39 | 0.00 0.19 | -1.08 -1.55", "Al1 | 0.51 2.32 -1.01 | -0.01 0.02 0.04 | 0.00 0.01 | 2.58 2.58", "Al2 | -2.03 0.99 1.32 | 0.05 0.03 0.01 | 0.00 0.02 | 2.57 2.58", "O4 | 1.28 1.03 -1.96 | -0.04 -0.01 0.07 | 0.00 0.00 | -1.70 -1.71", "Al3 | -2.02 -1.71 -0.84 | 0.06 0.07 -0.11 | 0.00 0.01 | 2.59 2.59", "Al4 | -1.97 1.12 -2.59 | 0.03 -0.07 0.00 | 0.00 0.00 | 2.59 2.59", "Al5 | 0.60 -0.30 -3.01 | -0.12 -0.02 0.11 | 0.00 0.00 | 2.59 2.59", "O5 | 2.16 -0.21 -3.96 | -0.05 0.00 0.04 | 0.00 0.00 | -1.72 -1.72"]}, "curves_in_HSE06": {"columns": "x | Q in u½Å | the cell's energy in eV above its own minimum, of C_Al–N_O(+2) | of C_Al–N_O(+1). Brackets mark a point that the curve leaves out, as one charge's electrons are changing their state there or before it, and a dash one that wasn't obtained.", "points": ["-0.35 | -1.26 | 2.666 | 7.208", "-0.28 | -1.00 | 1.453 | 5.813", "-0.20 | -0.72 | 0.629 | 4.788", "-0.14 | -0.51 | 0.286 | 4.286", "0.00 | 0.00 | 0.000 | 3.445", "0.17 | 0.60 | 0.225 | 2.456", "0.33 | 1.20 | 0.683 | 1.459", "0.50 | 1.80 | 1.184 | 0.748", "0.67 | 2.40 | 1.627 | 0.309", "0.83 | 3.00 | 1.948 | 0.074", "1.00 | 3.60 | 2.182 | 0.000", "1.23 | 4.42 | 2.498 | 0.138", "1.47 | 5.30 | (3.002) | 0.623", "1.69 | 6.10 | (3.760) | 1.429", "1.91 | 6.89 | – | 2.624"]}, "host_crystal": {"primitive_cell_Å": ["-4.7596 0.0000 0.0000", "2.3798 -4.1219 0.0000", "-2.3798 1.3740 4.3321"], "supercell_matrix": [[-2, -3, -1], [0, 2, -1], [3, 0, -1]], "nearest_image_Å": 12.7, "means_over_directions_in_r²SCAN": {"optical_permittivity": 3.1, "static_permittivity": 10.1, "mean_longitudinal_optical_phonon_meV": 108}, "masses_of_one_band_and_valley_in_HSE06": {"electron": {"density_of_states": 0.38, "harmonic_mean": 0.38}, "hole": {"density_of_states": 2.1, "harmonic_mean": 0.9}}}, "notes_on_the_results": {"notes_with_values_in_HSE06_unless_they_name_another_method": ["C_Al–N_O(+2) is never the lowest charge (a negative U), by at least 0.20 eV: +4 and 0 are equal at 1.53 eV from the valence band's edge.", "At the other charge's structure C_Al–N_O(+2) has a lower electronic state than the one whose values are given: by 0.56 eV in HSE06 (net spin 2 μB), 1.07 eV in DD-r²SCAN (net spin 2 μB) and 0.94 eV in HISS (net spin 2 μB).", "C_Al–N_O(+1) is never the lowest charge (a negative U), by at least 0.34 eV: +4 and 0 are equal at 1.53 eV from the valence band's edge.", "In HSE06, DD-r²SCAN, HISS and r²SCAN the carrier moves to other atoms on the way to the conduction band, and the curves follow it. Its first orbital might give a lower barrier.", "In HSE06, DD-r²SCAN and HISS the bound on the electron's barrier holds only on this straight line. Two parabolas with the mean relaxation energy would cross at under half that height, so a bent path may be far lower.", "In HSE06, DD-r²SCAN, HISS and r²SCAN an atom moves by over 0.6 Å, so one straight vibration describes the change only roughly."]}, "run_times": ["HSE06 relaxation and search for lower electronic states in our DFT code, 3 runs (190 atoms): 21 to 37 s each on one H100.", "HSE06 in our DFT code: both charges' relaxations, the points of both curves, and the searches for lower electronic states (190 atoms): 259 s on one H100.", "HSE06 relaxation of the perfect supercell, and band edges in the primitive cell, in our DFT code (190 atoms): 22 s on one H200.", "HSE06 electron–phonon couplings with the band edges in our DFT code (190 atoms): 51 s on one H100.", "DD-r²SCAN in our DFT code: both charges' relaxations, the points of both curves, and the searches for lower electronic states (190 atoms): 287 s on one H100.", "DD-r²SCAN relaxation of the perfect supercell, and band edges in the primitive cell, in our DFT code (190 atoms): 14 s on one H200.", "HISS in our DFT code: both charges' relaxations, the points of both curves, and the searches for lower electronic states (190 atoms): 346 s on one H100.", "HISS relaxation of the perfect supercell, and band edges in the primitive cell, in our DFT code (190 atoms): 28 s on one H200.", "r²SCAN in our DFT code: both charges' relaxations, the points of both curves, and the searches for lower electronic states (190 atoms): 1,090 s on 32 vCPUs (AMD EPYC 9755).", "r²SCAN relaxation of the perfect supercell, and band edges in the primitive cell, in our DFT code (190 atoms): 12 s on 32 vCPUs (AMD EPYC)."]}